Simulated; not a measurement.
{"formula": "Zn2Ga10Sn", "space_group": "Fmmm", "property": "plasma frequency and Fermi velocity", "method": {"name": "r²SCAN", "program": "The DFT code and BoltzTraP2 26.3.1", "known_error": "In our tests on 28 metals, its plasma frequencies missed the measured ones by 13% in the median and were mostly too high, most of all in the magnets Fe and FeSn, at 1.7 and 2.6 times the measured."}, "notes": ["BoltzTraP2 interpolated the bands from 8036 irreducible k-points. The sums over the Fermi surface are at 300 K, without spin–orbit coupling. The plasma frequency is Drude's, unscreened. All electrons are taken to have one mean free path λ, which isn't calculated. Correlations that make electrons heavier are left out.", "The remaining notes are on the crystal's structure and ground state.", "r²SCAN puts grey tin, the reference for Sn, about 0.1 eV per atom too far below white tin, the metal (against the real difference in Mehl et al., arXiv:2010.07168). So a metal's formation energy can be about 0.1 eV too high for each Sn atom, as our fit to measured intermetallics also finds, with a wide scatter. That changes its energy above the hull only where elemental Sn is a competing phase."], "caution": "The crystal's structure or ground state is in some doubt; see the notes after the results.", "structure": {"cell": {"a": 5.044, "b": 11.743, "c": 16.417}, "sites": [["Zn", "8e", 0.25, 0.25, 0], ["Ga", "8d", 0.25, 0, 0.25], ["Ga", "16m", 0, 0.109, 0.3949], ["Ga", "16m", 0, 0.1824, 0.1749], ["Sn", "4a", 0, 0, 0]], "relaxed_in": "r²SCAN", "starting_structure": "a calculated one from the Alexandria database"}, "values": {"plasma_frequency_eV": 7.68, "rms_fermi_velocity_1e5_m_per_s": 10.7, "resistivity_times_mean_free_path_1e-16_ohm_m2": 9.49, "lowest_plasma_frequency_eV": 7.02, "highest_plasma_frequency_eV": 8.33, "resistivity_times_mean_free_path_along_best_axis_1e-16_ohm_m2": 8.35, "resistivity_times_mean_free_path_along_worst_axis_1e-16_ohm_m2": 11.0}, "ground_state": {"method": "r²SCAN", "program": "dft", "energy_above_hull_meV_per_atom": 165, "magnetic_order": "none"}, "notes_on_the_results": {"notes": ["The plasma frequency is 8.33 eV along a, 7.63 along b and 7.02 along c, with a root mean square of 7.68. On their own k-mesh, these sums have 0.37 states per eV and atom at the Fermi level.", "The resistivity times λ is 8.35 × 10⁻¹⁶ Ω m² along a, 9.46 along b and 11.0 along c, with a harmonic mean of 9.49.", "The remaining notes are on the crystal's structure and ground state.", "The crystal's relaxation moved far from the starting structure."]}, "run_times": {"this_property": ["r²SCAN single point with band energies, 16 runs (13 atoms, 192 k-points): from 14 s (bands at 433 k-points) to 1.9 min (bands at 1,607 k-points) on 16 vCPUs, summing to 16 min.", "BoltzTraP2, band interpolation and Boltzmann transport, 5 runs (13 atoms, 10 bands): from 29 s (70 irreducible k-points) to 2.0 min (2,900 irreducible k-points) on 4 vCPUs (AMD EPYC), summing to 4.4 min.", "BoltzTraP2, band interpolation and Boltzmann transport (13 atoms, 10 bands, 8,036 irreducible k-points): 4.0 min on 32 vCPUs (AMD EPYC).", "Together these used 6.6 vCPU-hours."]}}